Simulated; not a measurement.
{"formula": "LiNbAs2O7", "space_group": "P1", "property": "point defect", "of": {"defect": "N on O's site", "site": ["O", "1a", 0.2137, 0.705, 0.8228]}, "method": {"name": "r²SCAN supercell at one k-point, searched from several starting structures in PBEsol, corrected for its size, and set against HSE06's band edges", "program": "VASP 6.6.1, with our DFT code for the band edges and the permittivity, and pydefect 0.10.1 for the correction", "known_error": "Twenty-four acceptors' levels were 0.26 eV from measured ones on average, and mostly too deep; formation energies were 0.5 eV off for Schottky and Frenkel pairs, nearly all in halides, and a like calculation of neutral oxygen vacancies was 0.8 eV off."}, "notes": ["Only the nearest neighbours are listed, so longer bonds may be left out.", "The remaining notes are on the crystal's structure and ground state.", "In a wide-gap oxide of Ti, V, Nb, Ta, Mo or W, the gap in r²SCAN is typically 0 to 15% below the measured edge of absorption, by our tests."], "caution": "Some of these results are doubtful; see the notes after them.", "structure": {"cell": {"a": 5.055, "b": 5.184, "c": 6.157, "alpha": 109.6, "beta": 100.72, "gamma": 98.46}, "sites": [["Li", "1a", 0, 0, 0], ["Nb", "1a", 0.6222, 0.1454, 0.419], ["As", "1a", 0.1133, 0.7412, 0.5537], ["As", "1a", 0.466, 0.5383, 0.96], ["O", "1a", 0.2137, 0.705, 0.8228], ["O", "1a", 0.3211, 0.1767, 0.2532], ["O", "1a", 0.3975, 0.8043, 0.4601], ["O", "1a", 0.6309, 0.4143, 0.732], ["O", "1a", 0.7106, 0.8586, 0.133], ["O", "1a", 0.8906, 0.4387, 0.3637], ["O", "1a", 0.9639, 0.0148, 0.636]], "relaxed_in": "r²SCAN", "starting_structure": "a calculated one from the Alexandria database"}, "values": {"stable_charges": null, "transition_levels": null, "formation_energy_with_fermi_level_at_valence_band_top_eV": null, "formation_energy_with_fermi_level_in_mid_gap_eV": null}, "ground_state": {"method": "r²SCAN", "program": "our DFT code", "energy_above_hull_meV_per_atom": 50, "magnetic_order": "none"}, "notes_on_the_results": {"notes": ["Charges from +3 to −1 were calculated, in a supercell of 66 atoms whose images lie 10.1 Å apart. There, at one mean-value k-point, away from Γ, VASP relaxed 18 defect structures with PBEsol, and then, with r²SCAN, the best at each charge that the defect held. A relaxation stops, often at its first step in the second functional, once it is predicted to gain under 4 meV more in the first or 8 meV in the second, and that gain is counted. One that runs out of steps may have up to 50 meV left. The size correction (after Kumagai and Oba) uses a static permittivity of 9.3 to 15.9 by axis. Of three sites it is on the one that is lowest at a charge of −1, by 0.36 and 0.47 eV in PBEsol. Its other charges were started only there, and on another site its levels may differ. Of the seven sites that O has, only three were calculated.", "The band edges are HSE06's, by our DFT code, 4.3 eV apart. Aligned by the mean electrostatic potential, HSE06's valence-band top lies 0.52 eV below r²SCAN's, and its conduction-band bottom 0.46 eV above r²SCAN's, whose gap is 3.31 eV with the supercell's settings. Unless it is said below, a deep level stays put while those edges move, so its depth changes by that edge's shift.", "The defect's levels aren't settled, since at a charge of +3 and +2 the whole cell rearranged. Started from the same rearrangement, the perfect supercell gains nothing that matters in PBEsol, so the rearrangement is the defect's own, and reaches too far for this cell.", "The study goes on without counting those runs of the defect, so none of the numbers below is settled. That leaves no calculated state at a charge of +2, though one there may be stable. It may lie far lower, so any formation energy below may be far too high, and any charge beyond those that were calculated is a guess. As the Fermi level rises through the gap, the defect's charge goes from +3 to 0, then −1. (+3/0) isn't settled: at a charge of +2, a state that holds its electron may be missing. Whatever that state's energy, the charges +3 and +1 cross 1.48 eV above the valence-band top and 2.81 eV below the conduction-band bottom. (0/−1) lies 1.89 eV above the valence-band top and 2.40 eV below the conduction-band bottom: its hole traps itself on and around one As (one with 1 N and 2 O neighbours). That comes from the closed shell's own orbital, counted from the band edge, which avoids the self-interaction that spreads such a carrier. This level moves with that edge, so HSE06's shift is no part of its depth. In our tests a carrier that spreads this far over its neighbours came out 0.2 to 0.3 eV too deep in a cell of the usual size. A missing state could only deepen the acceptor level.", "At a charge of −1, it has 2 As at 1.71 to 1.78 Å and 1 Li at 2.03 Å, where O had 2 As at 1.72 to 1.87 Å and 1 Li at 2.12 Å. At a charge of +3, it has 1 O at 1.40 Å, where O had 2 As at 1.72 to 1.87 Å (of which 2 As are now 1.94 to 2.10 Å away), and lies 0.7 Å off the site, and 3 O atoms have moved 1.1 to 1.3 Å off their sites. At a charge of 0 the defect has the trapped hole. 29% of its orbital is on one As, with 23% on one N, 19% in all on two O and 6% on one Nb nearby. The As's bond to N, of 1.78 Å, shortens by 0.03 Å, and its 2 bonds to O, of 1.81 to 1.85 Å, shorten by 0.08 Å.", "Formation energy, not settled: 3.41 eV with the Fermi level in mid-gap (−0.06 eV at the valence-band top and 1.27 eV at the conduction-band bottom), under the conditions of growth that favour the defect most, with chemical potentials, counted from the elements at 0 K, of −1.03 eV for N and −1.45 eV for O, in equilibrium with N₂ gas at 1000 K and 1 bar, solid As₂O₃ from the Materials Project, solid NbO(AsO₄) from OQMD and solid Nb₉O₂₁(AsO₄) from the Materials Project. Where the energy is below zero, the defect would form until it had moved the Fermi level. These energies put the crystal 50 meV per atom above its competing phases of other formulas, so it is taken as level with them, which narrows the chemical potentials' range or fixes them.", "At a charge of 0 the defect can capture an electron from the conduction-band bottom, which frees 2.40 eV. Its luminescence isn't settled, since its levels aren't, so these numbers are only for information. The atoms then move, by 3.4 amu^½ Å in mass-weighted distance, and give 0.99 eV to phonons, so the emission peaks at 1.41 eV. Of that relaxation, 0.37 eV is the correction for the cell's size, mostly for the ions' polarisation beyond it. The motion and its forces are only those within the cell. By the forces that set off that motion, the phonons' mean energy is 72 meV, and so the Huang–Rhys factor is 14. That makes the band 0.63 eV wide at half its height in the cold, and 0.67 eV at 300 K. The two states' parabolas cross 0.51 eV up, which is the classical barrier to capture without light. Any error in HSE06's gap passes into these energies.", "At a charge of +3 and +2 at least one starting structure didn't settle, or rearranged the whole cell, and is left out.", "These further numbers aren't settled. States at a charge of +3 and +2 aren't counted, since the whole cell rearranged. If they are counted, then by r²SCAN's own states, at +3, +2, +1, 0 and −1, without the trapped one, (+3/−1) lies 1.67 eV above the valence-band top, the metastable (+3/+2) lies 1.94 eV below the conduction-band bottom and the uncounted state at a charge of +2 misses being stable by 0.69 eV."]}, "run_times": {"this_property": ["Our DFT code, r²SCAN single point (11 atoms, 80 k-points): 26 s on 4 vCPUs (Intel Xeon).", "Our DFT code, HSE06 single point with band energies (11 atoms, 45 k-points, bands at 3 k-points): 55 s on 16 vCPUs (Intel Xeon).", "Our DFT code, r²SCAN single point with band energies (11 atoms, 140 k-points, bands at 4 k-points): 39 s on 4 vCPUs (Intel Xeon).", "Our DFT code, r²SCAN DFPT Γ-point phonons, permittivity and Born charges with their ground state (11 atoms, 80 k-points, further k-points of its own for the field's response): 47 s on 16 vCPUs (Intel Xeon).", "pydefect, finite-size charge corrections, 34 runs: 2 to 4 s each on 4 vCPUs, summing to 87 s.", "Its runs, timed or not, include those on the perfect crystal, and any on an element, but not those behind its hull of competing phases."]}}